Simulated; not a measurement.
{"formula": "K5Te3", "space_group": "I4/m", "property": "electronic permittivity and Born charges", "method": {"name": "HSE06 perturbation theory, with the ions held, on the structure from r²SCAN+rVV10", "program": "dft", "known_error": "In our tests of HSE06 on 19 crystals without moments, the electronic permittivity was typically 2% from the measured one, and at worst 35% too low."}, "notes": ["The structure's stability wasn't tested in HSE06.", "The values leave out spin–orbit coupling."], "caution": "Some of these results are doubtful; see the notes after them.", "values": {"electronic_permittivity": null, "refractive_index": null, "principal_refractive_indices": null, "birefringence": null, "reflectance_below_the_gap": null, "electronic_polarisability_Å3_per_formula_unit": null, "electronic_permittivity_tensor": null, "born_charges_e": null}, "structure": {"cell": {"a": 13.618, "c": 6.384}, "sites": [["K", "4d", 0, 0.5, 0.25], ["K", "8h", 0.088, 0.2191, 0], ["K", "8h", 0.2749, 0.4094, 0], ["Te", "4e", 0, 0, 0.2797], ["Te", "8h", 0.1558, 0.6561, 0]], "relaxed_in": "r²SCAN+rVV10", "starting_structure": "a measured one from the Crystallography Open Database"}, "ground_state": {"method": "r²SCAN+rVV10", "program": "dft", "energy_above_hull_meV_per_atom": 0, "magnetic_order": "none"}, "notes_on_the_results": {"notes": ["The numbers that follow are only as calculated, and are too unsure to count as results. The response to a field didn't converge with the k-points of our usual mesh, and no finer one was run.", "Electronic permittivity ε∞, with the ions held: 3.81 in the plane of a and b and 4.93 along c, with a mean of 4.18. Well below the gap and above the vibrations, the mean gives a refractive index of 2.045, and the birefringence is 0.270, with the higher index for a field along c.", "Born charges in e, as means over directions: K1 +0.90, K2 +1.16, K3 +1.07, Te1 −1.15, Te2 −2.11.", "Where the gap without exact exchange is narrow or closed, as it is here, HSE06's electronic permittivity can be far off.", "The remaining notes are on the crystal's structure and ground state.", "In r²SCAN+rVV10, a gap as narrow as this crystal's is often half the real one, or less."]}, "run_times": {"this_property": ["HSE06 single point (16 atoms, 24 k-points): 54 s on 16 vCPUs (Intel Xeon).", "HSE06 DFPT permittivity and Born charges with their ground state (16 atoms, 24 k-points): 53 min on 32 vCPUs (Intel Xeon).", "Together these used 28 vCPU-hours."]}}